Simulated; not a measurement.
{"formula": "CsTlTcCl6", "space_group": "P-31c", "property": "electric field gradients and quadrupole couplings", "method": {"name": "r²SCAN+rVV10", "program": "dft", "known_error": "In our tests on 74 crystals, none a known magnet or with a U, 83 quadrupole couplings lay typically 10% from the measured ones, but small ones can be far off, and in four salts with nearly degenerate d orbitals Fe's Mössbauer splittings were mostly 1.6 to 3 times too large."}, "notes": ["The gradients are for atoms at rest. Vzz is the tensor's principal value of largest size. A coupling is the size of eQVzz/h, for the isotope's tabulated quadrupole moment Q (Stone, IAEA, INDC(NDS)-0833, 2021).", "Spin–orbit coupling is left out, which can move the gradients at and beside Tl. In our tests it moved some heavy elements' by next to nothing, and Bi's in Bi₂Se₃ by over half.", "We haven't compared a gradient at Tl with measurement, so the known error doesn't cover it.", "The gradients are those of the magnetic state, whose order, uneven filling of the orbitals or slight distortion can give a site a gradient or an asymmetry that the structure's symmetry forbids. Where it makes a site's atoms differ, the largest is given. An NQR line leaves out the hyperfine field of that order, which would split it.", "The remaining notes are on the crystal's structure and ground state.", "Without a U, the gap in r²SCAN+rVV10 of a compound with moments on an open d shell can be several times too narrow.", "r²SCAN+rVV10 can choose the wrong magnetic order, or give one to a crystal that really has none."], "structure": {"cell": {"a": 7.722, "c": 11.583}, "sites": [["Cs", "2b", 0, 0, 0], ["Tl", "2c", "1/3", "2/3", 0.25], ["Tc", "2d", "2/3", "1/3", 0.25], ["Cl", "12i", 0.0794, 0.4214, 0.6323]], "relaxed_in": "r²SCAN+rVV10", "starting_structure": "a calculated one from the Alexandria database"}, "values": {"sites": {"Cs": {"Vzz_1e21_V_per_m2": 4.62, "asymmetry": 0.01, "isotope": "133Cs", "quadrupole_coupling_size_MHz": 0.383, "highest_NQR_line_MHz": 0.082}, "Tl": {"Vzz_1e21_V_per_m2": 8.42, "asymmetry": 0.05}, "Tc": {"Vzz_1e21_V_per_m2": 0.158, "asymmetry": 0.07, "isotope": "99Tc", "quadrupole_coupling_size_MHz": 0.491, "highest_NQR_line_MHz": 0.082}, "Cl": {"Vzz_1e21_V_per_m2": 14.6, "asymmetry": 0.17, "Vzz_axis": "towards a neighbouring Tc", "isotope": "35Cl", "quadrupole_coupling_size_MHz": 28.8, "highest_NQR_line_MHz": 14.5}}}, "ground_state": {"method": "r²SCAN+rVV10", "program": "dft", "energy_above_hull_meV_per_atom": 118, "magnetic_order": "antiferromagnetic"}, "notes_on_the_results": {"notes": ["By Löwdin's projections, Cl's p orbital along the axis of Vzz holds 1.63 electrons, and the two across it 1.88 each on average. These counts move charge from anions to cations, so they compare only between sites with like neighbours, and to about 0.03 electron. In our tests such counts followed large changes of a gradient, but not always those of about 10%."]}, "run_times": {"this_property": ["r²SCAN+rVV10 single point with electric field gradients (36 atoms, 48 k-points, spin-polarised): 1.8 min on 16 vCPUs (Intel Xeon).", "r²SCAN+rVV10 single point (36 atoms, 48 k-points, spin-polarised): 51 s on 16 vCPUs (AMD EPYC).", "Together these used 42 vCPU-minutes."]}}